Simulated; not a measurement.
{"formula": "FeSb2O4", "space_group": "P4_2/m", "property": "band gap", "method": {"name": "HSE06, without phonons or spin–orbit coupling, but for the values that name the coupling", "program": "dft", "known_error": "In our tests on 44 magnetic insulators of 3d metals, HSE06 missed the measured gap, mostly an edge of absorption, by 0.7 eV on average, and was usually too wide."}, "notes": ["Whether the gap is direct is judged in the zone of the magnetic cell, which is twice as large as the crystal's primitive cell and folds its bands.", "That is with the moments along c, and is only an estimate, since a magnet's band edges may be other states in the two methods.", "The remaining notes are on the crystal's structure and ground state.", "r²SCAN+U can choose the wrong magnetic order, or give one to a crystal that really has none."], "values": {"band_gap_eV": 1.45, "gap_type": "indirect, but nearly direct", "least_direct_gap_eV": 1.48, "band_gap_with_spin_orbit_eV": 1.45, "sizes_of_the_largest_moments_within_atomic_spheres_μB": {"Fe": 3.44}}, "measured": ["Measured on FeSb2O4 (P42/mbc): ordered moment 3.8 μB (for Fe, 4.2 K).", "Measured on Fe(SbO2)2 (P42/mbc): ordered moment 3.8 μB (for Fe, 4.2 K, neutron powder diffraction).", "Measured on FeSb2O4 (P42/mbc): ordered moment 3.8 μB (for Fe, roughly, at 4.2 K, by neutron diffraction, on a powder)."], "structure": {"cell": {"a": 8.526, "c": 6.482}, "sites": [["Fe", "4i", 0, 0.5, 0.2408], ["Sb", "4j", 0.1915, 0.0573, 0], ["Sb", "4j", 0.3171, 0.7003, 0], ["O", "4j", 0.1115, 0.6086, 0], ["O", "4j", 0.4046, 0.1304, 0], ["O", "8k", 0.1265, 0.2653, 0.2986]], "relaxed_in": "r²SCAN+U (U = 2.5 eV on Fe)", "starting_structure": "a calculated one from the Alexandria database"}, "ground_state": {"method": "r²SCAN+U", "program": "dft", "energy_above_hull_meV_per_atom": 136, "band_gap_eV": 1.06, "band_gap_with_spin_orbit_eV": 1.05, "magnetic_order": "antiferromagnetic"}, "notes_on_the_results": {"notes": ["Spin–orbit coupling doesn't change the gap in r²SCAN+U on this structure, and so is taken not to change HSE06's.", "The remaining notes are on the crystal's structure and ground state.", "Started from a learned potential's guess instead, DFT relaxes the crystal into another form, with space group P4_2/mbc and 15.97 Å³ per atom, which is 136 meV per atom lower.", "The crystal lies 136 meV per atom above another structure of this formula, one from the Materials Project in space group P4_2/mbc."]}, "run_times": {"this_property": ["HSE06 single point with band energies, 2 runs (56 atoms, 6 k-points, bands at 2 k-points, spin-polarised): 2.4 to 2.5 min each on 32 vCPUs (Intel Xeon).", "PBEsol+U single point, 2 runs (56 atoms, 4 k-points, spin-polarised): 48 to 57 s each on 4 vCPUs (Intel Xeon).", "PBEsol+U search for the lowest filling of the orbitals (56 atoms, 4 k-points, spin-polarised, light settings): 3.5 min on 16 vCPUs (Intel Xeon).", "Together these used 3.7 vCPU-hours."]}}